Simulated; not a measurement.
{"formula": "CsTl2WBr8", "space_group": "P2/m", "property": "band gap", "method": {"name": "HSE06, without phonons or spin–orbit coupling", "program": "dft", "known_error": "In our one test on a magnet of a 4d or 5d metal HSE06's gap was about 2 eV wider than the measured one, and in 44 magnetic insulators of 3d metals it missed by 0.7 eV on average."}, "notes": ["Whether the gap is direct is judged in the zone of the magnetic cell, which is twice as large as the crystal's primitive cell and folds its bands.", "Spin–orbit coupling, which is left out, may narrow or close this gap.", "In our tests on 202 insulators with thallium, it took 0.15 eV off the gap in the median, and up to 1.0.", "HSE06 with spin–orbit coupling isn't set up here for magnets.", "An atomic sphere holds only a third to three quarters of a 4d or 5d ion's spin.", "The remaining notes are on the crystal's structure and ground state.", "The magnetic orders were compared without spin–orbit coupling, which is strong on W, and can change which is lowest.", "r²SCAN+U+rVV10 can choose the wrong magnetic order, or give one to a crystal that really has none."], "caution": "The crystal's structure or ground state is in some doubt; see the notes after the results.", "values": {"band_gap_eV": 0.21, "gap_type": "indirect, but nearly direct", "least_direct_gap_eV": 0.23, "band_gap_with_spin_orbit_eV": null, "sizes_of_the_largest_moments_within_atomic_spheres_μB": {"W": 0.85}}, "structure": {"cell": {"a": 6.262, "b": 9.881, "c": 7.197, "beta": 114.21}, "sites": [["Cs", "1a", 0, 0, 0], ["Tl", "2k", 0, 0.2357, 0.5], ["W", "1b", 0, 0.5, 0], ["Br", "2m", 0.3257, 0, 0.6828], ["Br", "2n", 0.223, 0.5, 0.7797], ["Br", "4o", 0.2699, 0.3167, 0.2271]], "relaxed_in": "r²SCAN+U+rVV10 (U = 3 eV on W)", "starting_structure": "a calculated one from the Alexandria database"}, "ground_state": {"method": "r²SCAN+U+rVV10", "program": "dft", "energy_above_hull_meV_per_atom": 103, "band_gap_eV": 0.0, "band_gap_with_spin_orbit_eV": 0.0, "magnetic_order": "antiferromagnetic"}, "notes_on_the_results": {"notes": ["The remaining notes are on the crystal's structure and ground state.", "The crystal comes out as a metal with its U, which suits insulators: a U favours moments, and an order of charges or orbitals that would open a gap can be missed."]}, "run_times": {"this_property": ["HSE06 single point with band energies, 4 runs (24 atoms, 12 k-points, spin-polarised): from 53 s (bands at 5 k-points) to 1.8 min (bands at 12 k-points) on 32 vCPUs (Intel Xeon), summing to 4.8 min.", "PBEsol+U single point, 5 runs (24 atoms, 6 k-points, spin-polarised): 7 to 27 s each on 4 vCPUs, summing to 92 s.", "PBEsol+U search for the lowest filling of the orbitals (24 atoms, 6 k-points, spin-polarised, light settings): 4.0 min on 4 vCPUs (Intel Xeon).", "Together these used 2.9 vCPU-hours."]}}